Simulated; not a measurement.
{"material": "amorphous SiO₂/largely crystalline HfO₂ with an oxide layer of 50% Ga and 50% Po", "family": "dipole layers between amorphous silica and largely crystalline hafnia", "design": {"dopant": "Ga", "codopant": "Po", "share": 50}, "added_cations_1e14_per_cm2": {"Ga": 3.63, "Po": 3.63}, "method": "Learned potentials made this structure. NEP89 quenched the two films, and PET-MAD relaxed them, and then, with every mass set to 25 u, melted the middle of the stack at 5000 K, held it at 3200 K for 4.5 ps, cooled it to 1400 K in 9 ps and then to 100 K, and relaxed it. r²SCAN at 500 eV (PAW, Γ point, dipole correction) then relaxed it for up to 12 steps, towards 0.12 eV/Å. Atoms tagged 0 stayed where the potentials put them, and those tagged 2 moved as one body. The undoped stacks' and crystalline oxides' values were calculated beforehand in the DFT code, with the same PAW files. A threshold shift is the vacuum step of a blank, which is the same stack with a layer of HfO₂, less this stack's.", "check_against_measurements": "This method missed its check: for six elements, differences between mean shifts were 0.32 V off, where 0.25 was allowed and predicting no change gives 0.44. That supports a large change's direction, and not its size. The other quantities are unchecked. No measured shift was compared for Ga. No measured shift was compared for Po.", "limits": "There is no silicon channel, gate metal or fixed charge, and the layer was put at the interface by hand. The potentials have no explicit long-range electrostatics. PET-MAD's energies favour large dipoles more than r²SCAN's do, so it probably exaggerates differences between layers. The slab's free faces can set its gap. The melt's height is fixed by an assumed volume for each oxide, which the added thickness mostly repeats.", "note": "This is one small glass. Its step scatters from glass to glass by 0.6 to 1.2 V, depending on the layer, so only the mean of many is a prediction. A state's shares are as the DFT code divides it among the atoms, and another division would give other shares.", "zero_of_the_shifts": "The blank only adds HfO₂ to HfO₂, which should shift nothing, yet its vacuum step lies 0.26 ± 0.05 V from that of the stack with no layer, for an unknown cause. So the zero of these shifts is unsure by about that much, and those from the blank were mostly more negative than the measured ones.", "threshold_shift_of_all_cells_V": {"mean": -0.516, "standard_error": 0.066, "cells": 127, "mean_from_the_stack_with_no_layer": -0.252}, "r2SCAN": {"vacuum_step_hafnia_less_silica_eV": -1.377, "slab_gap_eV": 3.627, "highest_filled_state_shares": {"Si": 0.01, "O": 0.95, "Hf": 0.0, "Po": 0.0, "Ga": 0.04}, "lowest_empty_state_shares": {"Si": 0.0, "O": 0.48, "Hf": 0.09, "Po": 0.41, "Ga": 0.01}, "threshold_shift_V": -0.555, "largest_force_left_eV_per_angstrom": 0.101, "dopants": {"Ga": {"effective_coordination_number": 4.08, "oxygen_bond_angstrom": 1.894, "share_of_its_oxygens_on_Si": 0.36, "share_of_its_oxygens_on_Hf": 0.5}, "Po": {"effective_coordination_number": 3.87, "oxygen_bond_angstrom": 2.095, "share_of_its_oxygens_on_Si": 0.2, "share_of_its_oxygens_on_Hf": 0.6}}, "Si_O_Si_bridges": 43, "oxygens_on_one_Si": 10, "O_O_bonds": 0}, "structure_from_the_learned_potentials": {"cell_angstrom": [10.5, 10.5, 29.0], "elements": "Si O O O O Si Si O O O Si O Si O O Si Si O Si Si O O O O O O O Si O O Si O O O O O O O Si O Si Si O O Si O Si O O O O Si O O O O Si O O O Si O O Si O O Si O O Si Si Si O Hf Hf O O O O O O O O Hf O Hf O O O O O Hf O Hf O Hf O O O O O Hf Hf O O Hf Hf O O O O O Hf Hf O O O O Hf Hf O O O O Hf Hf O O O O Hf Hf O O Hf Hf O Hf Hf O O O Hf O O Po O O Po O O Ga O Po Po O O O Ga O Ga O O O O Ga", "tags": "0000010110110111001010101011001011000011011001010110110111100001101001002212221211111122212121211221211122121112221111221221121112222221122122111111111111111111111111", "positions_angstrom": [[2.89, 8.423, 5.72], [7.888, 6.806, 6.069], [8.286, 2.009, 7.047], [9.665, 8.575, 5.572], [4.387, 8.602, 5.145], [9.448, 1.276, 12.385], [6.776, 9.222, 8.602], [4.204, 3.526, 9.6], [9.98, 2.654, 13.059], [8.072, 8.752, 7.738], [0.226, 9.09, 13.014], [9.943, 3.533, 9.817], [1.938, 3.24, 6.787], [7.317, 0.037, 9.461], [0.038, 8.72, 18.193], [9.231, 5.034, 9.76], [1.843, 8.073, 8.261], [3.144, 2.26, 6.308], [3.425, 1.894, 16.167], [1.388, 6.0, 6.262], [6.146, 2.139, 10.442], [4.971, 0.527, 5.555], [10.128, 1.069, 10.973], [1.742, 9.541, 5.363], [7.925, 5.061, 10.692], [8.966, 5.626, 8.257], [10.375, 6.084, 10.267], [0.115, 4.046, 13.657], [0.643, 9.047, 7.72], [0.4, 2.81, 6.483], [0.206, 2.089, 9.885], [2.182, 4.626, 6.024], [5.863, 7.438, 15.596], [3.858, 5.388, 14.366], [7.006, 9.18, 5.31], [5.868, 2.868, 6.0], [1.496, 6.551, 7.794], [10.315, 5.756, 5.965], [2.396, 8.246, 11.384], [6.126, 8.306, 9.812], [8.16, 8.385, 6.144], [6.834, 0.73, 10.853], [5.73, 10.266, 11.514], [10.125, 0.452, 6.093], [8.85, 5.644, 6.633], [1.786, 2.094, 10.296], [0.329, 9.528, 6.182], [3.981, 8.306, 11.523], [4.987, 1.571, 8.059], [9.814, 10.437, 13.216], [2.042, 8.336, 9.815], [9.874, 1.693, 7.064], [7.853, 1.242, 12.024], [1.791, 6.852, 11.971], [2.157, 7.042, 5.285], [9.906, 4.331, 15.089], [5.556, 8.657, 11.318], [2.479, 4.371, 11.207], [1.653, 9.393, 12.292], [5.635, 9.435, 7.475], [4.702, 1.822, 6.466], [6.578, 3.609, 8.361], [3.113, 8.473, 7.337], [0.199, 6.507, 11.771], [9.963, 7.946, 12.098], [1.97, 3.516, 8.372], [2.616, 3.446, 9.899], [10.328, 1.296, 8.549], [8.047, 4.34, 6.169], [5.465, 2.711, 9.099], [7.188, 3.207, 6.891], [5.518, 9.542, 5.862], [3.485, 2.113, 22.027], [10.485, 0.642, 23.42], [1.65, 7.408, 18.244], [6.981, 2.112, 22.032], [5.23, 4.6, 23.797], [5.236, 7.041, 23.848], [1.908, 6.027, 19.712], [5.237, 9.849, 23.793], [7.118, 6.158, 18.01], [5.121, 5.964, 19.555], [8.687, 8.728, 20.088], [3.468, 9.918, 19.676], [0.004, 1.057, 18.21], [10.477, 4.895, 19.715], [10.482, 4.64, 21.84], [10.479, 7.364, 22.035], [10.49, 9.891, 21.836], [8.699, 6.018, 19.95], [1.738, 9.846, 23.791], [5.496, 6.595, 13.834], [3.482, 4.641, 21.842], [3.514, 4.83, 19.836], [10.483, 2.115, 22.034], [6.968, 4.914, 19.715], [1.709, 8.714, 20.175], [3.483, 7.361, 22.038], [8.731, 4.6, 23.796], [1.72, 4.136, 13.925], [6.987, 7.36, 22.029], [1.665, 2.298, 18.471], [8.827, 7.429, 18.412], [6.933, 8.726, 18.082], [1.737, 1.788, 23.844], [3.486, 0.642, 23.419], [5.301, 2.337, 18.428], [8.729, 7.044, 23.855], [8.583, 2.286, 16.427], [3.213, 1.064, 17.572], [8.739, 3.5, 20.182], [3.489, 9.886, 21.837], [6.983, 5.894, 23.424], [8.731, 3.23, 22.322], [8.732, 9.915, 16.244], [4.98, 2.514, 16.331], [0.152, 8.461, 14.513], [7.009, 3.509, 18.241], [6.982, 0.644, 23.423], [8.733, 8.48, 22.32], [5.241, 8.802, 20.21], [1.731, 4.596, 23.796], [8.737, 9.853, 23.788], [2.427, 6.152, 16.829], [8.812, 2.2, 18.559], [1.732, 8.477, 22.32], [8.829, 7.086, 16.321], [10.459, 3.53, 18.252], [5.134, 5.354, 12.112], [5.231, 1.793, 23.85], [5.232, 3.232, 22.322], [5.236, 8.478, 22.321], [1.727, 7.039, 23.85], [6.984, 9.89, 21.839], [10.478, 5.892, 23.426], [6.903, 10.056, 19.682], [2.264, 3.065, 16.323], [1.734, 3.23, 22.32], [3.48, 5.892, 23.427], [5.343, 3.486, 20.223], [8.731, 1.793, 23.849], [6.984, 4.638, 21.841], [0.025, 10.106, 19.672], [8.67, 0.709, 19.924], [3.551, 3.457, 18.45], [6.745, 4.049, 12.281], [7.136, 2.996, 14.328], [4.851, 2.959, 12.999], [7.978, 4.166, 15.742], [6.986, 0.953, 17.989], [3.33, 8.628, 18.133], [3.503, 4.332, 12.757], [10.432, 6.218, 18.187], [8.555, 8.432, 14.938], [5.44, 7.375, 17.666], [10.207, 5.3, 12.717], [1.875, 0.749, 19.82], [5.102, 0.751, 19.651], [7.496, 0.763, 16.154], [1.668, 3.495, 20.197], [5.296, 1.762, 14.373], [6.236, 7.934, 12.574], [6.402, 0.398, 14.801], [3.527, 1.204, 14.74], [7.156, 5.508, 13.856], [2.491, 4.825, 15.593]]}, "structure_after_r2SCAN": {"cell_angstrom": [10.5, 10.5, 29.0], "elements": "Si O O O O Si Si O O O Si O Si O O Si Si O Si Si O O O O O O O Si O O Si O O O O O O O Si O Si Si O O Si O Si O O O O Si O O O O Si O O O Si O O Si O O Si O O Si Si Si O Hf Hf O O O O O O O O Hf O Hf O O O O O Hf O Hf O Hf O O O O O Hf Hf O O Hf Hf O O O O O Hf Hf O O O O Hf Hf O O O O Hf Hf O O O O Hf Hf O O Hf Hf O Hf Hf O O O Hf O O Po O O Po O O Ga O Po Po O O O Ga O Ga O O O O Ga", "tags": "0000010110110111001010101011001011000011011001010110110111100001101001002212221211111122212121211221211122121112221111221221121112222221122122111111111111111111111111", "positions_angstrom": [[2.89, 8.423, 5.72], [7.888, 6.806, 6.069], [8.286, 2.009, 7.047], [9.665, 8.575, 5.572], [4.387, 8.602, 5.145], [9.42, 1.257, 12.378], [6.776, 9.222, 8.602], [4.202, 3.501, 9.629], [9.853, 2.689, 13.0], [8.072, 8.752, 7.738], [0.245, 9.1, 13.044], [9.974, 3.538, 9.806], [1.938, 3.24, 6.787], [7.306, 0.03, 9.456], [-0.043, 8.468, 18.121], [9.206, 5.01, 9.758], [1.843, 8.073, 8.261], [3.144, 2.26, 6.308], [3.345, 1.709, 16.06], [1.388, 6.0, 6.262], [6.142, 2.108, 10.438], [4.971, 0.527, 5.555], [10.107, 1.068, 10.969], [1.742, 9.541, 5.363], [7.899, 4.932, 10.685], [8.966, 5.626, 8.257], [10.294, 6.091, 10.315], [0.024, 4.033, 13.665], [0.643, 9.047, 7.72], [0.4, 2.81, 6.483], [0.204, 2.079, 9.885], [2.182, 4.626, 6.024], [5.693, 7.265, 15.612], [3.809, 5.239, 14.339], [7.006, 9.18, 5.31], [5.868, 2.868, 6.0], [1.496, 6.551, 7.794], [10.315, 5.756, 5.965], [2.388, 8.214, 11.387], [6.139, 8.282, 9.806], [8.16, 8.385, 6.144], [6.806, 0.69, 10.851], [5.704, 10.217, 11.503], [10.125, 0.452, 6.093], [8.85, 5.644, 6.633], [1.788, 2.059, 10.277], [0.329, 9.528, 6.182], [3.979, 8.231, 11.52], [4.987, 1.571, 8.059], [9.852, 10.457, 13.235], [2.036, 8.326, 9.82], [9.874, 1.693, 7.064], [7.827, 1.165, 12.027], [1.757, 6.83, 11.97], [2.157, 7.042, 5.285], [9.782, 4.229, 15.092], [5.554, 8.601, 11.314], [2.422, 4.348, 11.187], [1.677, 9.362, 12.319], [5.635, 9.435, 7.475], [4.702, 1.822, 6.466], [6.578, 3.609, 8.361], [3.113, 8.473, 7.337], [0.155, 6.519, 11.803], [9.951, 7.978, 12.119], [1.97, 3.516, 8.372], [2.604, 3.419, 9.888], [10.328, 1.296, 8.549], [8.047, 4.34, 6.169], [5.467, 2.706, 9.099], [7.188, 3.207, 6.891], [5.518, 9.542, 5.862], [3.402, 1.827, 21.958], [10.402, 0.356, 23.352], [1.566, 7.151, 18.218], [6.898, 1.826, 21.963], [5.147, 4.314, 23.728], [5.153, 6.755, 23.779], [1.82, 5.745, 19.667], [5.154, 9.563, 23.724], [7.03, 5.914, 17.952], [5.016, 5.678, 19.464], [8.628, 8.46, 20.032], [3.39, 9.632, 19.629], [-0.084, 0.789, 18.146], [10.395, 4.623, 19.65], [10.399, 4.354, 21.771], [10.396, 7.078, 21.966], [10.407, 9.606, 21.767], [8.618, 5.749, 19.895], [1.654, 9.561, 23.722], [5.408, 6.527, 13.821], [3.399, 4.355, 21.773], [3.418, 4.538, 19.771], [10.4, 1.829, 21.965], [6.883, 4.654, 19.649], [1.628, 8.428, 20.104], [3.4, 7.076, 21.969], [8.648, 4.314, 23.727], [1.627, 4.046, 13.902], [6.904, 7.074, 21.96], [1.58, 2.026, 18.381], [8.74, 7.167, 18.362], [6.901, 8.498, 18.034], [1.654, 1.502, 23.775], [3.403, 0.356, 23.35], [5.215, 2.073, 18.353], [8.646, 6.758, 23.786], [8.476, 2.107, 16.346], [3.13, 0.825, 17.423], [8.65, 3.226, 20.104], [3.406, 9.6, 21.768], [6.9, 5.608, 23.355], [8.648, 2.944, 22.254], [8.655, 9.74, 16.147], [4.895, 2.347, 16.254], [0.155, 8.428, 14.528], [6.915, 3.268, 18.165], [6.899, 0.358, 23.354], [8.65, 8.194, 22.251], [5.173, 8.5, 20.111], [1.648, 4.31, 23.727], [8.654, 9.567, 23.719], [2.412, 5.908, 16.835], [8.734, 1.94, 18.484], [1.649, 8.192, 22.251], [8.757, 6.897, 16.246], [10.371, 3.27, 18.172], [5.059, 5.303, 12.069], [5.148, 1.507, 23.781], [5.149, 2.946, 22.253], [5.153, 8.192, 22.252], [1.644, 6.753, 23.781], [6.9, 9.604, 21.77], [10.395, 5.606, 23.357], [6.837, 9.8, 19.616], [2.179, 2.866, 16.244], [1.651, 2.944, 22.251], [3.397, 5.606, 23.358], [5.258, 3.202, 20.146], [8.648, 1.507, 23.78], [6.901, 4.352, 21.772], [-0.057, 9.837, 19.604], [8.582, 0.449, 19.85], [3.46, 3.166, 18.388], [6.656, 4.009, 12.284], [7.037, 2.906, 14.255], [4.789, 2.869, 12.91], [7.88, 3.99, 15.724], [6.902, 0.712, 17.91], [3.257, 8.369, 18.069], [3.458, 4.26, 12.71], [10.354, 5.957, 18.127], [8.588, 8.251, 14.881], [5.351, 7.178, 17.693], [10.149, 5.356, 12.799], [1.811, 0.465, 19.709], [5.008, 0.463, 19.55], [7.404, 0.565, 16.068], [1.581, 3.206, 20.118], [5.232, 1.657, 14.284], [6.232, 7.863, 12.566], [6.317, 0.268, 14.696], [3.464, 1.075, 14.608], [7.056, 5.434, 13.87], [2.45, 4.636, 15.556]]}, "run_times": ["melt and quench of 2 cells with the learned potential PET-MAD, 64 runs (166 atoms): 2,006 to 6,921 s each on 4 vCPUs (AMD EPYC, Intel Xeon).", "r²SCAN relaxation, 128 runs (166 atoms): 451 to 1,874 s each on 16 vCPUs (AMD EPYC, Intel Xeon).", "HSE06 single point, 4 runs (166 atoms): 658 to 1,834 s each on 16 vCPUs (AMD EPYC, Intel Xeon)."]}